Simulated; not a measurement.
{"formula": "Fr2FeSe2", "space_group": "Ibam", "property": "refractive index and optical absorption", "method": {"name": "r²SCAN+rVV10 by independent particles, moved to HSE06's gap, without excitons, local fields, phonons or spin–orbit coupling", "program": "dft", "known_error": "We have no test on magnets, and in our tests on 54 other crystals with direct gaps over 1.2 eV, it missed the refractive index measured below the gap by 3% on average."}, "notes": ["HSE06 can open a false gap in a magnetic chalcogenide, pnictide or intermetallic compound of V, Cr, Fe, Co or Ni that is really a metal, or make a real gap far too wide: in one of our tests three times the measured one.", "The onsets share the error of HSE06's gap. In our tests on 44 magnetic insulators of 3d metals, HSE06 missed the measured gap, mostly an edge of absorption, by 0.7 eV on average, and was usually too wide.", "Coordinates of k are in the reciprocal axes of the conventional cell.", "The remaining notes are on the crystal's structure and ground state.", "Nearly all the compounds of Fr from which the hull is built are copies of like elements' compounds, so a missing competing phase is likelier than usual.", "Without a U, the gap in r²SCAN+rVV10 of a compound with moments on an open d shell can be several times too narrow.", "r²SCAN+rVV10 can choose the wrong magnetic order, or give one to a crystal that really has none.", "r²SCAN puts the magnetic metals Cr, Fe and Co too low in energy beside many of their compounds, so this crystal's energy above the hull may be too high."], "caution": "Some of these results are doubtful; see the notes after them.", "values": {"refractive_index_at_long_wavelengths": 2.16, "electronic_permittivity": 4.65, "refractive_index_at_589_nm": 2.38, "refractive_index_at_589_nm_by_polarisation": {"along a": 2.12, "along b": 2.12, "along c": 2.84}, "birefringence_at_long_wavelengths": 0.348, "birefringence_at_589_nm": 0.723, "abbe_number": null, "onset_of_direct_absorption_at_1_per_μm_eV": 2.6, "onset_above_band_gap_eV": 0.27, "onset_of_direct_absorption_at_10_per_μm_eV": 2.63, "direct_absorption_at_589_nm_per_μm": 0, "efficiency_of_an_ideal_solar_cell_0.5_μm_thick_by_direct_absorption_percent": 9.5}, "structure": {"cell": {"a": 7.6, "b": 14.587, "c": 6.495}, "sites": [["Fr", "8j", 0.1653, 0.3491, 0], ["Fe", "4a", 0, 0, 0.25], ["Se", "8j", 0.1723, 0.0922, 0]], "relaxed_in": "r²SCAN+rVV10", "starting_structure": "a guess, made by putting other elements into another crystal's structure, with its cell estimated from like compounds, by learned potentials and a fit to DFT's volumes"}, "ground_state": {"method": "r²SCAN+rVV10", "program": "dft", "energy_above_hull_meV_per_atom": 30, "magnetic_order": "ferromagnetic", "kind_of_order_is_decided_in_this_method": false}, "notes_on_the_results": {"notes": ["Every transition is moved up by 1.44 eV, which makes the least direct gap 2.52 eV, as in HSE06. The band gap in HSE06 is 2.33 eV, and without a phonon or the flip of a spin nothing is absorbed between the two.", "The transition across r²SCAN+rVV10's least direct gap, at the zone-boundary point k = (0, 1, 0), is forbidden or nearly so: its Kane energy 2|p|²/m is under 0.01 eV. The first transition at that point whose mean Kane energy is 1 eV or more lies 2.39 eV higher.", "Some polarisation reaches 1 per μm at 2.59 eV, and at 2.93 eV all of them do, a spread of 0.35 eV. By axis, it is first reached at 2.89 eV along a, 2.93 eV along b and 2.59 eV along c.", "Up to 10 eV, the mean ε₂, smoothed by 0.1 eV, has peaks of 6.1 at 2.7 eV, 0.85 at 3.4 eV, 5.4 at 5.4 eV and 4.9 at 7.6 eV.", "The mean index rises by 0.6495 from 656 to 486 nm, for an Abbe number of 2.1, which doesn't count, since the crystal absorbs at or near those wavelengths.", "Sunlight (AM1.5G) offers 8.5 mA/cm² above the band gap of 2.33 eV, of which a film 500 nm thick on a mirror, with no reflection at its front, absorbs 5.1 by direct transitions. With only the radiative loss of a perfect absorber with that gap, a film's efficiency would be 9.5%. That is as uncertain as the absorption near the edge.", "The shift exceeds the gap that it corrects, so the strength of the absorption near the edge is uncertain. Where that absorption is strong, the index is uncertain too, even at long wavelengths. In a magnet one shift for all transitions is crude, and those within an ion's own shell, which colour many such crystals, are missing.", "The remaining notes are on the crystal's structure and ground state.", "The magnetic order is undecided, since the lowest states are too close to rank with confidence.", "The gap depends on the order: in r²SCAN+rVV10 and on the same k-points, another state, with opposed spins and no net moment, has a gap that is 0.06 eV wider."]}, "run_times": {"this_property": ["HSE06 single point with band energies, 2 runs (10 atoms, 16 k-points, bands at 5 k-points, spin-polarised): 39 to 43 s each on 32 vCPUs (Intel Xeon).", "PBEsol+U single point, 2 runs (10 atoms, 9 k-points, spin-polarised): 93 s to 1.9 min each on 4 vCPUs (Intel Xeon).", "PBEsol+U search for the lowest filling of the orbitals (10 atoms, 9 k-points, spin-polarised, light settings): 3.1 min on 4 vCPUs (Intel Xeon).", "r²SCAN+rVV10 single point with independent-particle optics, 2 runs (10 atoms, 120 k-points, spin-polarised): 56 s (1 k-point for the optics, 28 empty bands) and 9.0 min (72 empty bands, k·p interpolation between the k-points) on 16 vCPUs (Intel Xeon).", "Together these used 3.8 vCPU-hours."]}}